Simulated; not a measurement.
{"formula": "Ni9GeAs2", "space_group": "P4/mmm", "property": "Bader charges", "method": {"name": "r²SCAN, with Bader's analysis of the density", "program": "our DFT code", "known_error": "In our tests on over 100 crystals, our DFT code's and VASP's mean charges of an element differed by 0.01 e in the median, and by about 0.3 e at most, in perchlorates, where our DFT code's match a calculation with all the electrons."}, "notes": ["Sites are numbered by element in the order of the structure's list, and are given only where an element's atoms differ by 0.05 e or more.", "A Bader charge is not an oxidation state: in a salt it's usually smaller, and in an alloy it also counts how the atoms share the space.", "Our own script averages the atoms' charges, and gives any maximum of the density on a bond between two like atoms of a non-metal or metalloid to those atoms.", "Electrons between the atoms, as in an electride, count as an atom's unless the density has a maximum there."], "structure": {"cell": {"a": 3.545, "c": 10.635}, "sites": [["Ni", "1a", 0, 0, 0], ["Ni", "2e", 0, 0.5, 0.5], ["Ni", "2g", 0, 0, 0.3341], ["Ni", "4i", 0, 0.5, 0.1662], ["Ge", "1c", 0.5, 0.5, 0], ["As", "2h", 0.5, 0.5, 0.3316]], "relaxed_in": "r²SCAN", "starting_structure": "a calculated one from the Alexandria database"}, "values": {"mean_charges_e": {"Ni": 0.01, "Ge": 0.2, "As": -0.16}, "charges_of_unlike_sites_e": {"Ni1": -0.06, "Ni2": 0.06, "Ni3": 0.05, "Ni4": -0.01}, "mean_basin_volumes_Å3": {"Ni": 10.4, "Ge": 12.4, "As": 13.9}}, "ground_state": {"method": "r²SCAN", "program": "our DFT code", "energy_above_hull_meV_per_atom": 49, "magnetic_order": "none"}, "run_times": {"this_property": ["Our DFT code, r²SCAN single point with Bader charges (12 atoms, 726 k-points): 81 s on 4 vCPUs (Intel Xeon)."]}}